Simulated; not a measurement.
{"title": "Selective deposition: HfCl₄ [hafnium tetrachloride] on a layer of the inhibitor SiMe₃(NMe₂) [(dimethylamino)trimethylsilane] on bare C54-TiSi₂(001)", "layer": {"each_molecule_binds_by": "SiMe₃(NMe₂) → SiC₅H₁₄N* + H*", "molecules_in_the_full_cell": 2, "molecules_per_nm2": 1.3, "note": "The layer is taken as given here, whether or not it would form and last at a process's temperature."}, "notation": "A star marks what is bound to the surface, and an inhibitor's group is written as its formula in square brackets.", "series": [{"series": "Selective deposition: HfCl₄ [hafnium tetrachloride] on a layer of SiMe₃(NMe₂) [(dimethylamino)trimethylsilane] on each surface", "what_changes": "the surface"}, {"series": "Selective deposition: each precursor on a layer of SiMe₃(NMe₂) [(dimethylamino)trimethylsilane] on bare C54-TiSi₂(001)", "what_changes": "the precursor"}, {"series": "Selective deposition: HfCl₄ [hafnium tetrachloride] on a layer of each inhibitor on bare C54-TiSi₂(001)", "what_changes": "the inhibitor"}], "method": {"slab": "The slab was cut from the bulk crystal, with 4 atomic layers. The lowest 2 are held at the bulk's places. Learned potentials proposed the layer's packing. For this record DFT relaxed all but the 48 held atoms of the slab's 140 (Ti₃₂Si₆₆C₁₀H₃₀N₂), in a periodic cell of 12.55 by 12.62 Å at 98° (1.57 nm²) that is 25 Å high. Those atoms and that height are the full layer's.", "dft": "Plane-wave PAW DFT, with a cutoff of 510 eV (around which the plane waves fade out), a 2×2 mesh of k-points shifted from Γ by 0.5 and 0.5 of a step, Gaussian smearing of 0.2 eV and a dipole correction. Each gas is one molecule in a box, at the same cutoff. Structures were converged on r²SCAN+rVV10's own forces, to 0.05 eV/Å, or at worst 0.1, unless a doubt says otherwise, by our optimiser, in which a learned potential only chooses the next point. Each energy is then a single point with a search for lower electronic states, magnetic ones included. The values in optB88-vdW and rev-vdW-DF2 are such single points on r²SCAN+rVV10's structures, and not those methods' own minima or saddles.", "search": "The structures were proposed by the potential PET-MAD (PET-MAD-S 1.6, learned from r²SCAN without spin), with D3(BJ) added. For binding, the whole precursor was dropped on the layer from up to 32 starts, and the lowest were briefly annealed with the layer. A reaction's own start counts as bound too, unless the potential's way in to it has a hump that would hinder it. A lower start behind such a hump is noted, or listed as a reaction if it binds by over 1.8 eV. Each search's energies count from the lowest, in DFT, of a few forms of the layer alone, among them any lower one that it had itself made. These reactions were searched, unless a note says otherwise: the sort that is fastest on the clean face and up to two others, at the roomiest places that the layer leaves, and the likeliest of a few sorts of attack on the inhibitor. For each, the precursor was lowered into the layer from up to 32 starts, held with its bonds half made, and annealed. The lowest structures were climbed to saddles, or scanned along those bonds. Where the top was low, the precursor was also drawn back out by stages, to look for a higher point on its way in. DFT then converged the best path's top and its products, but didn't follow the path between them. A saddle has a negative curvature in DFT along the reacting bonds, and may have soft unstable motions besides. Where none was reached, the top is a structure that springs held, without the springs' energy, which can lie above or below the true saddle. Where the way in has a top too, the values are for the one whose free energy at 500 K is estimated to be higher, and each rate takes whichever is higher by its own method and temperature. A second learned potential also annealed some of the best structures, and its structure is used where DFT found that clearly lower. A lower pose or path, or another reaction altogether, may exist.", "states": "All of these are r²SCAN+rVV10's, unless a key names another method. An atom's number is its place in the cell, and a bonded neighbour is any atom within about 1.3 times the sum of the covalent radii, which at a saddle can be a mere contact. Energies count from the surface before the step, with any arriving gas far away. The dipole is the whole cell's, and is positive where its positive end is on top. The room above a site is the mean distance to the inhibitors' nearest heavy atom from points 1.5, 3 and 4.5 Å above it, each counted up to 6 Å. Positions are those of the precursor and the atoms that hold it, with the vacuum along +z.", "rates": "Rates are by transition-state theory, from each named method's energies on r²SCAN+rVV10's structures, with a value for each temperature. The spread is the range of the methods' logarithms. rev-vdW-DF2 and optB88-vdW are close kin, so their agreement shows little. Gases are ideal, with their translation, rigid rotation, symmetry number and spin. Vibrations from the clean face are r²SCAN+rVV10's harmonic ones for the same sort of state without the inhibitor, so they leave out any entropy that crowding takes. Estimated vibrations come from a rule of ours, which turns a gas's rigid motions into soft vibrations and is fitted to calculated ones, so their prefactors are only typical ones. On 919 calculated states, most of them outside that fit, it misses the free energy's thermal part by 12% on average (about 13-fold in a rate at 280 °C), and by far more with bulky ligands, so it's shifted to match a like calculated state where there is one. Every site is taken to cover 0.2 nm², to match the calculated one, to ignore its neighbours and to trap each molecule that strikes it while it's empty. Desorption follows from that by detailed balance. “At once” marks a constant over kT/h, about 10¹³ s⁻¹, where this theory fails and no spread is given. A reaction's rate is how fast an unreacted site is converted for good, if that were its only reaction. A product can fall back until its by-product leaves, or until a further step uses it up, which is assumed to take a second. Only the time that a site spends unreacted is counted, so a rate can exceed that step's. The rate includes the wait for a molecule, so it can't exceed the collisions, and methods that all reach that limit may still differ on the barrier. Tunnelling, other conformers and a weakly bound molecule's free gliding are left out, so the spread isn't the whole error. These are single steps on an ideal face, and not rates of growth."}, "known_errors": ["This method's transition states missed our check against measurements: r²SCAN+rVV10 put 18 of 19, mostly of small molecules on silicon and metals, lower against the gas than experiments do, and was off by 0.38 eV on average (76% of their mean size, or 3.7 decades in a rate at 250 °C), and rev-vdW-DF2 by 0.30 eV (59%). A second check judged r²SCAN+rVV10's mean errors by pass marks that we fixed beforehand. Its measurements are mostly of small molecules, and its desorptions mostly of weakly bound ones, near 200 K. The 55 free-energy barriers to desorption from metals were 22% off, mostly too high, which passes, but is no better than guessing one value for all (rev-vdW-DF2 was 30% off, mostly too low, and misses). Without Au and Ag r²SCAN+rVV10's error is 32%, which would miss. The 31 on bare oxides and graphite were 18% off, which passes (rev-vdW-DF2 was 29% off, and misses). The 20 prefactors of desorption were 1.5 decades off, mostly too high, which only just passes, but is no better than guessing one value for all. The 16 free-energy barriers to a first reaction on metals were 26% off, mostly too low, which misses (rev-vdW-DF2 was 26% off, mostly too low, and misses). The 14 free-energy barriers to a layer's decomposition on metals were 51% off, mostly too high, which misses, and is no better than guessing one value for all (rev-vdW-DF2 was 50% off, and misses). The worst was four times too high, in a perfect layer that left its fragments no free site, and 3 more layers gave no value. The 10 chances that a precursor reacts at a collision were 4.2 decades off, too high in 8, which misses, and is no better than guessing one value for all (rev-vdW-DF2 was 4.0 decades off, too high in 8, and misses). About half of those references are our estimates from the dose that saturates a face, whereas the calculation is for its best site. The 12 chances that H₂ or CH₄ reacts at a collision with a metal were 1.6 decades off, too high in 12, which passes (rev-vdW-DF2 was 1.0 decades off, too high in 10, and passes). The 43 full layers' densities were 27% off, which misses. On metals the outcome was right for 42 of 43 molecules that react on heating, and 18 of 27 that leave whole, which misses. Another 5 of its slowest cases hadn't ended. No rate was checked for a precursor of Mo, Ru or Hf, on a native oxide, or for any precursor on a layer.", "The layer is one packing in a small periodic cell, on an ideal slab, and a missing molecule repeats in every cell. A real layer has a range of gaps, and boundaries and dirt, and can spread aside to make room. A co-reactant can also change it, as by hydrolysing a silane's remaining ligands. So these numbers don't say whether a real film grows. No barrier in a layer has been checked against a measurement.", "Forty cases on layers were searched again, from another seed and with twice the effort. In r²SCAN+rVV10, 76 bound states moved by 0.06 eV on average (5% of the binding), and three were lower by 0.2 to 0.9 eV. 126 reactions' tops moved by 0.15 eV (13% of their mean distance from the gas's level): 12 were lower by 0.2 to 1.3 eV, and 14 higher by 0.2 to 1.0. So the fastest rate at 250 °C moved over a hundredfold on 17 of 75 faces. Both searches share their potentials and their rules for sites, and can miss the same path.", "Outside the rates, energies are electronic ones, extrapolated to no smearing, with no zero-point, thermal or entropy terms and no spin–orbit coupling. They hold for this slab and coverage, and the slab's size wasn't varied for this case.", "These are calculated steps on ideal slabs, and no forecast of whether or where a film grows, even where the methods agree. A rule that we built on such steps called 22 of 50 published cases of selective deposition rightly (44%), where always saying “no selectivity” gets 25.", "The TiSi₂(001) slab isn't in its lowest form. The values here count from the slab as it was prepared, unless they say otherwise. We didn't test whether a state has taken a lower form."], "on_the_full_layer": {"the_layer_alone": {"room_above_the_roomiest_site_Å": 4.3, "work_function_eV": 2.77, "dipole_e_Å": 0.97}, "binding": {"doubts": ["Some of these results are doubtful; see the notes after them."], "value": {"quantity": "adsorption energy of the whole precursor, which is negative where it binds", "eV": {"r²SCAN+rVV10": -3.56, "optB88-vdW": -3.51, "rev-vdW-DF2": -3.37}, "agreement": "The slab's 3 methods with dispersion agree on the sign, and span 0.19 eV, or 5% of r²SCAN+rVV10's value."}, "held_by": "bonding of its Hf to the face's Si and bonding of its Cl to the face's Ti", "shortest_distances_Å": {"its Cl to the face's Ti": 2.46, "its Hf to the face's Si": 2.61}, "height_of_its_Hf_above_the_undisturbed_layer's_highest_heavy_atom_Å": -2.6, "bader_charge_of_the_bound_molecule_e": -0.97, "notes_on_the_results": {"doubts": ["The search moved inhibitors by up to 1.6 Å across the face, and the energies include that. No barrier to those moves was calculated, so the layer may block more than this shows."]}}, "reactions": [{"sort": "scission of its Hf–Cl bond", "equation": "HfCl₄ → HfCl₃* + Cl*", "outcome": "DFT converged a saddle. On the way in between the inhibitors, the potential found no hump that lay above both its own top of the reaction and a level 1.1 eV under the gas.", "doubts": ["Some of these results are doubtful; see the notes after them."], "values": [{"quantity": "energy of the saddle, from the layer and the gas apart", "eV": {"r²SCAN+rVV10": -3.1, "optB88-vdW": -2.98, "rev-vdW-DF2": -2.83}, "agreement": "The slab's 3 methods with dispersion agree on the sign, and span 0.27 eV, or 9% of r²SCAN+rVV10's value."}, {"quantity": "barrier, from the bound precursor to the saddle", "eV": {"r²SCAN+rVV10": 0.46, "optB88-vdW": 0.53, "rev-vdW-DF2": 0.54}, "agreement": "The slab's 3 methods with dispersion span 0.08 eV, or 17% of r²SCAN+rVV10's value."}, {"quantity": "that top less the same reaction's on the clean face, each from its own reactants apart, in its own cell and at its own best site, which needn't be the same one", "eV": {"r²SCAN+rVV10": 0.3, "optB88-vdW": 0.24, "rev-vdW-DF2": 0.39}, "agreement": "The slab's 3 methods with dispersion agree on the sign, and span 0.15 eV, or 50% of r²SCAN+rVV10's value."}, {"quantity": "reaction energy with all the products on the surface, from the layer and the gas apart", "eV": {"r²SCAN+rVV10": -3.1, "optB88-vdW": -2.98, "rev-vdW-DF2": -2.83}, "agreement": "The slab's 3 methods with dispersion agree on the sign, and span 0.27 eV, or 9% of r²SCAN+rVV10's value."}], "states": [{"state": "the reaction's top", "energy_eV": -3.1, "lengths_Å": {"Hf141–Cl143": 3.61, "Hf141–Si95": 2.69, "Cl143–Si95": 3.38}, "height_of_its_Hf_above_the_undisturbed_layer's_highest_heavy_atom_Å": -2.6, "bonded_neighbours_Å": {"Si95": "Si71 2.40, Si84 2.66, Si88 2.80, Ti51 2.51, Ti80 2.59, Ti79 2.73, Ti75 2.75, Hf141 2.69", "Hf141": "Cl144 2.39, Cl145 2.40, Cl142 2.42, Si88 2.55, Si95 2.69", "Cl143": "Ti75 2.36"}, "bader_charges_e": {"Si95": -0.76, "Hf141": 1.83, "Cl143": -0.7}, "work_function_eV": 3.5, "dipole_e_Å": 0.32}, {"state": "the products on the surface", "energy_eV": -3.1, "lengths_Å": {"Hf141–Cl143": 3.97, "Hf141–Si95": 2.73, "Cl143–Si95": 3.52}, "height_of_its_Hf_above_the_undisturbed_layer's_highest_heavy_atom_Å": -2.6, "bonded_neighbours_Å": {"Si95": "Si71 2.41, Si84 2.64, Si88 2.84, Ti51 2.53, Ti80 2.59, Ti79 2.75, Ti75 2.76, Hf141 2.73", "Hf141": "Cl144 2.39, Cl145 2.40, Cl142 2.41, Si88 2.53, Si95 2.73", "Cl143": "Ti75 2.33"}, "bader_charges_e": {"Si95": -0.75, "Hf141": 1.83, "Cl143": -0.69}, "work_function_eV": 3.5, "dipole_e_Å": 0.32}], "positions_Å": {"the reaction's top": "Ti75 9.44 5.52 12.52; Ti79 13.79 6.97 12.46; Ti80 10.32 10.09 12.47; Si88 13.10 9.66 12.45; Si95 11.15 7.65 12.28; Hf141 12.16 8.61 14.58; Cl142 10.12 9.85 14.97; Cl143 9.69 5.98 14.82; Cl144 13.71 9.73 16.01; Cl145 13.24 6.49 14.92"}, "notes_on_the_results": {"doubts": ["Its saddle wasn't followed down to the reactants and the products."]}}], "not_searched": ["No further reaction was searched, since in the learned potential the precursor reacts freely with the face itself."], "note_on_the_rates": "The bound precursor hardly leaves at these temperatures, so its metal is taken up however slowly it then reacts.", "rates": {"celsius": [150, 250, 350], "gas_pressure_Pa": 10, "log10_collisions_with_a_site_per_second": [4.2, 4.1, 4.1], "the_whole_molecule": {"vibrations": "estimated", "entropy_of_adsorption_J_per_mol_K_at_250_C_and_1_bar": -187, "desorption": {"log10_prefactor_per_second_at_250_C": 17.6, "arrhenius_activation_energy_eV_at_250_C": {"r²SCAN+rVV10": 3.45, "rev-vdW-DF2": 3.26, "optB88-vdW": 3.4}, "log10_rate_constant_per_second": {"r²SCAN+rVV10": [-23.4, -15.6, -10.3], "rev-vdW-DF2": [-21.2, -13.7, -8.7], "optB88-vdW": [-22.8, -15.1, -9.8], "spread": [2.2, 1.9, 1.6]}}, "log10_share_of_sites_taken_if_it_did_not_react": {"r²SCAN+rVV10": [0.0, 0.0, 0.0], "rev-vdW-DF2": [0.0, 0.0, 0.0], "optB88-vdW": [0.0, 0.0, 0.0], "spread": [0.0, 0.0, 0.0]}}, "reactions": [{"equation": "HfCl₄ → HfCl₃* + Cl*", "note": "By r²SCAN+rVV10 at 150 °C its product mostly falls back, so its rate rests on the assumed further step, and would be higher if that is quicker.", "vibrations": "from the clean face and estimated", "over_its_transition_state_from_the_bound_molecule": {"log10_prefactor_per_second_at_250_C": 13.1, "arrhenius_activation_energy_eV_at_250_C": {"r²SCAN+rVV10": 0.51, "rev-vdW-DF2": 0.59, "optB88-vdW": 0.58}, "log10_rate_constant_per_second": {"r²SCAN+rVV10": [7.1, 8.2, 9.0], "rev-vdW-DF2": [6.1, 7.5, 8.4], "optB88-vdW": [6.3, 7.6, 8.5], "spread": [1.0, 0.7, 0.6]}}, "log10_reverse_rate_constant_per_second": {"r²SCAN+rVV10": [12.6, 12.7, 12.7], "rev-vdW-DF2": [12.6, 12.7, 12.8], "optB88-vdW": [12.6, 12.7, 12.7], "spread": [0.0, 0.0, 0.1]}, "log10_rate_of_first_reaching_its_product_per_site_per_second": {"r²SCAN+rVV10": [4.2, 4.1, 4.1], "rev-vdW-DF2": [4.2, 4.1, 4.1], "optB88-vdW": [4.2, 4.1, 4.1], "spread": [0.0, 0.0, 0.0]}, "log10_rate_per_site_per_second": {"r²SCAN+rVV10": [-5.5, -4.4, -3.7], "rev-vdW-DF2": [-6.5, -5.2, -4.4], "optB88-vdW": [-6.3, -5.1, -4.3], "spread": [1.0, 0.8, 0.7]}}]}}, "on_the_layer_with_one_molecule_missing": {"the_layer_alone": {"room_above_the_roomiest_site_Å": 6.0, "work_function_eV": 3.16, "dipole_e_Å": 0.63}, "binding": {"value": {"quantity": "adsorption energy of the whole precursor, which is negative where it binds", "eV": {"r²SCAN+rVV10": -3.89, "optB88-vdW": -3.75, "rev-vdW-DF2": -3.68}, "agreement": "The slab's 3 methods with dispersion agree on the sign, and span 0.21 eV, or 5% of r²SCAN+rVV10's value."}, "held_by": "bonding of its Hf to the face's Si and bonding of its Cl to the face's Ti", "shortest_distances_Å": {"its Cl to the face's Ti": 2.44, "its Hf to the face's Si": 2.61}, "height_of_its_Hf_above_the_undisturbed_layer's_highest_heavy_atom_Å": -2.6, "bader_charge_of_the_bound_molecule_e": -0.91}, "reactions": [{"sort": "scission of its Hf–Cl bond", "equation": "HfCl₄ → HfCl₃* + Cl*", "outcome": "Its products didn't keep their bonds as DFT relaxed them."}], "not_searched": ["No further reaction was searched, since in the learned potential the precursor reacts freely with the face itself."], "note_on_the_rates": "The bound precursor hardly leaves at these temperatures, so its metal is taken up however slowly it then reacts.", "rates": {"celsius": [150, 250, 350], "gas_pressure_Pa": 10, "log10_collisions_with_a_site_per_second": [4.2, 4.1, 4.1], "the_whole_molecule": {"vibrations": "estimated", "entropy_of_adsorption_J_per_mol_K_at_250_C_and_1_bar": -187, "desorption": {"log10_prefactor_per_second_at_250_C": 17.6, "arrhenius_activation_energy_eV_at_250_C": {"r²SCAN+rVV10": 3.78, "rev-vdW-DF2": 3.56, "optB88-vdW": 3.64}, "log10_rate_constant_per_second": {"r²SCAN+rVV10": [-27.4, -18.8, -12.9], "rev-vdW-DF2": [-24.8, -16.7, -11.2], "optB88-vdW": [-25.7, -17.4, -11.8], "spread": [2.6, 2.1, 1.7]}}, "log10_share_of_sites_taken_if_it_did_not_react": {"r²SCAN+rVV10": [0.0, 0.0, 0.0], "rev-vdW-DF2": [0.0, 0.0, 0.0], "optB88-vdW": [0.0, 0.0, 0.0], "spread": [0.0, 0.0, 0.0]}}}, "notes_on_the_results": {"doubts": ["No reaction with lasting products was found, which doesn't show that there is none."]}}, "notes_on_the_results": {"doubts": ["This four-layer slab takes a slight (2×1) distortion, which is calculated and not a measured one."]}, "run_times": ["annealing of the layer with the learned potential PET-MAD and D3(BJ), 2 runs (118 to 140 atoms): 194 to 233 s each on 16 vCPUs (AMD EPYC, Intel Xeon).", "search for the precursor's poses on the layer with the learned potential PET-MAD and D3(BJ), 2 runs (123 to 145 atoms): 312 to 571 s each on 16 vCPUs (AMD EPYC).", "search for the precursor's reaction in the layer with the learned potential PET-MAD and D3(BJ), 2 runs (123 to 145 atoms): 894 to 1,530 s each on 16 vCPUs (AMD EPYC).", "r²SCAN+rVV10 relaxation of a molecule in the DFT code, with the learned potential PET-MAD choosing the steps (5 atoms): 25 s on 8 vCPUs (AMD EPYC).", "r²SCAN+rVV10 single point of a molecule in the DFT code, with a search for lower electronic states (5 atoms): 30 s on 8 vCPUs (AMD EPYC).", "r²SCAN+rVV10 relaxation, with the learned potential PET-MAD choosing the steps, 7 runs (118 to 145 atoms): 65 to 170 s each on 16 vCPUs (AMD EPYC).", "anneals by molecular dynamics, and relaxations with a learned potential, and not DFT, 4 runs (123 to 145 atoms): 126 to 146 s each on one shared H100.", "r²SCAN+rVV10 single point, with a search for lower electronic states, 8 runs (118 to 145 atoms): 525 to 781 s each on 16 vCPUs (AMD EPYC).", "r²SCAN+rVV10 search for a saddle in the DFT code, with the learned potential PET-MAD choosing the steps, 2 runs (123 to 145 atoms): 550 to 615 s each on 16 vCPUs (AMD EPYC).", "rev-vdW-DF2 single point, with a search for lower electronic states, 8 runs (118 to 145 atoms): 241 to 577 s each on 16 vCPUs (AMD EPYC).", "optB88-vdW single point, with a search for lower electronic states, 8 runs (118 to 145 atoms): 233 to 493 s each on 16 vCPUs (AMD EPYC, Intel Xeon).", "rev-vdW-DF2 single point of a molecule in the DFT code, with a search for lower electronic states (5 atoms): 24 s on 8 vCPUs (AMD EPYC).", "optB88-vdW single point of a molecule in the DFT code, with a search for lower electronic states (5 atoms): 24 s on 8 vCPUs (AMD EPYC)."]}